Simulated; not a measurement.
{"series": "exchange with a surface group, as the strain changes (reaction: Ge₂H₆(g) + H* → GeH₃* + GeH₄(g); crystal: Si; face: (001)-2×1; cover of the other sites: H; at a surface Si atom)", "what_changes": "the strain", "about": "These values are gathered from the members' own records, and the series may have further members that aren't given here. A pair of members is compared in the methods that have both. The methods disagree on it if two put it in opposite orders, each by more than any stated margin, and it's otherwise too close to tell if one is within that margin. Signs are counted likewise. A percentage is null where the mean size is within the margin. Agreement between methods doesn't show that they're right.", "quantities": [{"quantity": "the barrier from the lowest earlier minimum on the surface to the saddle, in eV", "methods_and_checks": ["Plane-wave PAW DFT on slabs in the DFT code, with no zero-point terms. A learned potential proposed the structures, r²SCAN+rVV10 converged them, and any other method is a single point on those. This sort of step hasn't been checked against measurements. Where 17 of our saddles' energies from the gas were set against experiments, mostly for small molecules on silicon and metals, r²SCAN+rVV10 was off by 0.38 eV on average (70% of their mean size), and too low in 16. On the same structures the error was 0.30 eV (55%) in rev-vdW-DF2, 0.28 eV (51%) in RPBE. RPBE has no dispersion term, so can put a state that dispersion binds, as it does a large adsorbed molecule, far too high. The methods' agreement is therefore also counted without it. A value “on a cluster” is a hybrid's on the slab, corrected to the named method on a cluster that is cut from it, and so isn't independent of that hybrid's."], "members": [{"member": "strained by −3.0% in its plane", "note": "Its value was withheld."}, {"member": "strained by −1.5% in its plane", "r²SCAN+rVV10": 1.75, "CCSD(T) on a cluster": 1.93, "HSE06-D3(BJ)": 1.86, "rev-vdW-DF2": 1.63, "RPBE": 1.4, "ωB97M-V": 1.91}, {"member": "none", "note": "Its own record lists a doubt.", "r²SCAN+rVV10": 1.78, "CCSD(T) on a cluster": 1.96, "HSE06-D3(BJ)": 1.88, "rev-vdW-DF2": 1.66, "RPBE": 1.42, "ωB97M-V": 1.94}, {"member": "strained by +1.5% in its plane", "r²SCAN+rVV10": 1.63, "CCSD(T) on a cluster": 1.84, "HSE06-D3(BJ)": 1.71, "rev-vdW-DF2": 1.45, "RPBE": 1.23, "ωB97M-V": 1.84}, {"member": "strained by +3.0% in its plane", "r²SCAN+rVV10": 1.64, "CCSD(T) on a cluster": 1.84, "HSE06-D3(BJ)": 1.72, "rev-vdW-DF2": 1.48, "RPBE": 1.33, "ωB97M-V": 1.84}], "agreement": {"margin": 0.03, "all methods but CCSD(T) on a cluster and RPBE": {"on_each_member's_sign": {"agree": 4, "disagree": 0}, "on_each_pair's_order": {"agree": 4, "disagree": 0, "too_close_to_tell": 2}}, "all methods": {"on_each_member's_sign": {"agree": 4, "disagree": 0}, "on_each_pair's_order": {"agree": 4, "disagree": 0, "too_close_to_tell": 2}}, "HSE06-D3(BJ) against r²SCAN+rVV10": {"on_each_member's_sign": {"agree": 4, "disagree": 0}, "on_each_pair's_order": {"agree": 4, "disagree": 0, "too_close_to_tell": 2}, "mean_difference": 0.0925, "mean_absolute_difference_as_percent_of_the_mean_size": 5.4, "mean_absolute_difference_in_changes_between_members_as_percent_of_their_mean_size": 19.6}, "rev-vdW-DF2 against r²SCAN+rVV10": {"on_each_member's_sign": {"agree": 4, "disagree": 0}, "on_each_pair's_order": {"agree": 4, "disagree": 0, "too_close_to_tell": 2}, "mean_difference": -0.145, "mean_absolute_difference_as_percent_of_the_mean_size": 8.5, "mean_absolute_difference_in_changes_between_members_as_percent_of_their_mean_size": 39.3}, "ωB97M-V against r²SCAN+rVV10": {"on_each_member's_sign": {"agree": 4, "disagree": 0}, "on_each_pair's_order": {"agree": 4, "disagree": 0, "too_close_to_tell": 2}, "mean_difference": 0.183, "mean_absolute_difference_as_percent_of_the_mean_size": 10.7, "mean_absolute_difference_in_changes_between_members_as_percent_of_their_mean_size": 33.9}, "CCSD(T) on a cluster against r²SCAN+rVV10": {"on_each_member's_sign": {"agree": 4, "disagree": 0}, "on_each_pair's_order": {"agree": 4, "disagree": 0, "too_close_to_tell": 2}, "mean_difference": 0.193, "mean_absolute_difference_as_percent_of_the_mean_size": 11.3, "mean_absolute_difference_in_changes_between_members_as_percent_of_their_mean_size": 19.6}, "RPBE against r²SCAN+rVV10": {"on_each_member's_sign": {"agree": 4, "disagree": 0}, "on_each_pair's_order": {"agree": 4, "disagree": 0, "too_close_to_tell": 2}, "mean_difference": -0.355, "mean_absolute_difference_as_percent_of_the_mean_size": 20.9, "mean_absolute_difference_in_changes_between_members_as_percent_of_their_mean_size": 50.0}}}, {"quantity": "the largest rise on the whole way from the reactants to the products, any desorption included, in eV", "methods_and_checks": ["Plane-wave PAW DFT on slabs in the DFT code, with no zero-point terms. A learned potential proposed the structures, r²SCAN+rVV10 converged them, and any other method is a single point on those. This sort of step hasn't been checked against measurements. Where 17 of our saddles' energies from the gas were set against experiments, mostly for small molecules on silicon and metals, r²SCAN+rVV10 was off by 0.38 eV on average (70% of their mean size), and too low in 16. On the same structures the error was 0.30 eV (55%) in rev-vdW-DF2, 0.28 eV (51%) in RPBE. RPBE has no dispersion term, so can put a state that dispersion binds, as it does a large adsorbed molecule, far too high. The methods' agreement is therefore also counted without it. A value “on a cluster” is a hybrid's on the slab, corrected to the named method on a cluster that is cut from it, and so isn't independent of that hybrid's."], "members": [{"member": "strained by −3.0% in its plane", "note": "Its value was withheld."}, {"member": "strained by −1.5% in its plane", "r²SCAN+rVV10": 1.75, "CCSD(T) on a cluster": 1.93, "HSE06-D3(BJ)": 1.86, "rev-vdW-DF2": 1.63, "RPBE": 1.8, "ωB97M-V": 1.91}, {"member": "none", "note": "Its own record lists a doubt.", "r²SCAN+rVV10": 1.78, "CCSD(T) on a cluster": 1.96, "HSE06-D3(BJ)": 1.88, "rev-vdW-DF2": 1.66, "RPBE": 1.8, "ωB97M-V": 1.94}, {"member": "strained by +1.5% in its plane", "r²SCAN+rVV10": 1.63, "CCSD(T) on a cluster": 1.84, "HSE06-D3(BJ)": 1.71, "rev-vdW-DF2": 1.45, "RPBE": 1.59, "ωB97M-V": 1.84}, {"member": "strained by +3.0% in its plane", "r²SCAN+rVV10": 1.64, "CCSD(T) on a cluster": 1.84, "HSE06-D3(BJ)": 1.72, "rev-vdW-DF2": 1.48, "RPBE": 1.67, "ωB97M-V": 1.84}], "agreement": {"margin": 0.03, "all methods but CCSD(T) on a cluster and RPBE": {"on_each_member's_sign": {"agree": 4, "disagree": 0}, "on_each_pair's_order": {"agree": 4, "disagree": 0, "too_close_to_tell": 2}}, "all methods": {"on_each_member's_sign": {"agree": 4, "disagree": 0}, "on_each_pair's_order": {"agree": 4, "disagree": 0, "too_close_to_tell": 2}}, "HSE06-D3(BJ) against r²SCAN+rVV10": {"on_each_member's_sign": {"agree": 4, "disagree": 0}, "on_each_pair's_order": {"agree": 4, "disagree": 0, "too_close_to_tell": 2}, "mean_difference": 0.0925, "mean_absolute_difference_as_percent_of_the_mean_size": 5.4, "mean_absolute_difference_in_changes_between_members_as_percent_of_their_mean_size": 19.6}, "rev-vdW-DF2 against r²SCAN+rVV10": {"on_each_member's_sign": {"agree": 4, "disagree": 0}, "on_each_pair's_order": {"agree": 4, "disagree": 0, "too_close_to_tell": 2}, "mean_difference": -0.145, "mean_absolute_difference_as_percent_of_the_mean_size": 8.5, "mean_absolute_difference_in_changes_between_members_as_percent_of_their_mean_size": 39.3}, "ωB97M-V against r²SCAN+rVV10": {"on_each_member's_sign": {"agree": 4, "disagree": 0}, "on_each_pair's_order": {"agree": 4, "disagree": 0, "too_close_to_tell": 2}, "mean_difference": 0.183, "mean_absolute_difference_as_percent_of_the_mean_size": 10.7, "mean_absolute_difference_in_changes_between_members_as_percent_of_their_mean_size": 33.9}, "CCSD(T) on a cluster against r²SCAN+rVV10": {"on_each_member's_sign": {"agree": 4, "disagree": 0}, "on_each_pair's_order": {"agree": 4, "disagree": 0, "too_close_to_tell": 2}, "mean_difference": 0.193, "mean_absolute_difference_as_percent_of_the_mean_size": 11.3, "mean_absolute_difference_in_changes_between_members_as_percent_of_their_mean_size": 19.6}, "RPBE against r²SCAN+rVV10": {"on_each_member's_sign": {"agree": 4, "disagree": 0}, "on_each_pair's_order": {"agree": 4, "disagree": 0, "too_close_to_tell": 2}, "mean_difference": 0.015, "mean_absolute_difference_as_percent_of_the_mean_size": 2.1, "mean_absolute_difference_in_changes_between_members_as_percent_of_their_mean_size": 50.0}}}, {"quantity": "the saddle's energy from the gas, in eV", "methods_and_checks": ["Plane-wave PAW DFT on slabs in the DFT code, with no zero-point terms. A learned potential proposed the structures, r²SCAN+rVV10 converged them, and any other method is a single point on those. This sort of step hasn't been checked against measurements. Where 17 of our saddles' energies from the gas were set against experiments, mostly for small molecules on silicon and metals, r²SCAN+rVV10 was off by 0.38 eV on average (70% of their mean size), and too low in 16. On the same structures the error was 0.30 eV (55%) in rev-vdW-DF2, 0.28 eV (51%) in RPBE. RPBE has no dispersion term, so can put a state that dispersion binds, as it does a large adsorbed molecule, far too high. The methods' agreement is therefore also counted without it. A value “on a cluster” is a hybrid's on the slab, corrected to the named method on a cluster that is cut from it, and so isn't independent of that hybrid's."], "members": [{"member": "strained by −3.0% in its plane", "note": "Its value was withheld."}, {"member": "strained by −1.5% in its plane", "r²SCAN+rVV10": 1.43, "CCSD(T) on a cluster": 1.49, "HSE06-D3(BJ)": 1.34, "rev-vdW-DF2": 1.31, "RPBE": 1.8, "ωB97M-V": 1.45}, {"member": "none", "note": "Its own record lists a doubt.", "r²SCAN+rVV10": 1.44, "CCSD(T) on a cluster": 1.49, "HSE06-D3(BJ)": 1.34, "rev-vdW-DF2": 1.32, "RPBE": 1.8, "ωB97M-V": 1.45}, {"member": "strained by +1.5% in its plane", "r²SCAN+rVV10": 1.27, "CCSD(T) on a cluster": 1.33, "HSE06-D3(BJ)": 1.15, "rev-vdW-DF2": 1.08, "RPBE": 1.59, "ωB97M-V": 1.32}, {"member": "strained by +3.0% in its plane", "r²SCAN+rVV10": 1.26, "CCSD(T) on a cluster": 1.32, "HSE06-D3(BJ)": 1.15, "rev-vdW-DF2": 1.1, "RPBE": 1.67, "ωB97M-V": 1.31}], "agreement": {"margin": 0.03, "all methods but CCSD(T) on a cluster and RPBE": {"on_each_member's_sign": {"agree": 4, "disagree": 0}, "on_each_pair's_order": {"agree": 4, "disagree": 0, "too_close_to_tell": 2}}, "all methods": {"on_each_member's_sign": {"agree": 4, "disagree": 0}, "on_each_pair's_order": {"agree": 4, "disagree": 0, "too_close_to_tell": 2}}, "HSE06-D3(BJ) against r²SCAN+rVV10": {"on_each_member's_sign": {"agree": 4, "disagree": 0}, "on_each_pair's_order": {"agree": 4, "disagree": 0, "too_close_to_tell": 2}, "mean_difference": -0.105, "mean_absolute_difference_as_percent_of_the_mean_size": 7.8, "mean_absolute_difference_in_changes_between_members_as_percent_of_their_mean_size": 14.3}, "rev-vdW-DF2 against r²SCAN+rVV10": {"on_each_member's_sign": {"agree": 4, "disagree": 0}, "on_each_pair's_order": {"agree": 4, "disagree": 0, "too_close_to_tell": 2}, "mean_difference": -0.147, "mean_absolute_difference_as_percent_of_the_mean_size": 10.9, "mean_absolute_difference_in_changes_between_members_as_percent_of_their_mean_size": 35.7}, "ωB97M-V against r²SCAN+rVV10": {"on_each_member's_sign": {"agree": 4, "disagree": 0}, "on_each_pair's_order": {"agree": 4, "disagree": 0, "too_close_to_tell": 2}, "mean_difference": 0.0325, "mean_absolute_difference_as_percent_of_the_mean_size": 2.4, "mean_absolute_difference_in_changes_between_members_as_percent_of_their_mean_size": 21.4}, "CCSD(T) on a cluster against r²SCAN+rVV10": {"on_each_member's_sign": {"agree": 4, "disagree": 0}, "on_each_pair's_order": {"agree": 4, "disagree": 0, "too_close_to_tell": 2}, "mean_difference": 0.0575, "mean_absolute_difference_as_percent_of_the_mean_size": 4.3, "mean_absolute_difference_in_changes_between_members_as_percent_of_their_mean_size": 4.3}, "RPBE against r²SCAN+rVV10": {"on_each_member's_sign": {"agree": 4, "disagree": 0}, "on_each_pair's_order": {"agree": 4, "disagree": 0, "too_close_to_tell": 2}, "mean_difference": 0.365, "mean_absolute_difference_as_percent_of_the_mean_size": 27.0, "mean_absolute_difference_in_changes_between_members_as_percent_of_their_mean_size": 40.0}}}, {"quantity": "the adsorption energy, in eV", "methods_and_checks": ["Plane-wave PAW DFT on slabs in the DFT code, with no zero-point terms. A learned potential proposed the structures, r²SCAN+rVV10 converged them, and any other method is a single point on those. This sort of step hasn't been checked against measurements. Where 17 of our saddles' energies from the gas were set against experiments, mostly for small molecules on silicon and metals, r²SCAN+rVV10 was off by 0.38 eV on average (70% of their mean size), and too low in 16. On the same structures the error was 0.30 eV (55%) in rev-vdW-DF2, 0.28 eV (51%) in RPBE. RPBE has no dispersion term, so can put a state that dispersion binds, as it does a large adsorbed molecule, far too high. The methods' agreement is therefore also counted without it. A value “on a cluster” is a hybrid's on the slab, corrected to the named method on a cluster that is cut from it, and so isn't independent of that hybrid's."], "members": [{"member": "strained by −3.0% in its plane", "note": "Its own record lists a doubt.", "r²SCAN+rVV10": -0.3, "CCSD(T) on a cluster": -0.42, "HSE06-D3(BJ)": -0.49, "rev-vdW-DF2": -0.29, "RPBE": 0.42, "ωB97M-V": -0.43}, {"member": "strained by −1.5% in its plane", "r²SCAN+rVV10": -0.32, "CCSD(T) on a cluster": -0.45, "HSE06-D3(BJ)": -0.52, "rev-vdW-DF2": -0.32, "RPBE": 0.4, "ωB97M-V": -0.47}, {"member": "none", "note": "Its own record lists a doubt.", "r²SCAN+rVV10": -0.35, "CCSD(T) on a cluster": -0.47, "HSE06-D3(BJ)": -0.54, "rev-vdW-DF2": -0.34, "RPBE": 0.38, "ωB97M-V": -0.49}, {"member": "strained by +1.5% in its plane", "r²SCAN+rVV10": -0.37, "CCSD(T) on a cluster": -0.51, "HSE06-D3(BJ)": -0.56, "rev-vdW-DF2": -0.37, "RPBE": 0.36, "ωB97M-V": -0.51}, {"member": "strained by +3.0% in its plane", "r²SCAN+rVV10": -0.38, "CCSD(T) on a cluster": -0.52, "HSE06-D3(BJ)": -0.57, "rev-vdW-DF2": -0.38, "RPBE": 0.35, "ωB97M-V": -0.53}], "agreement": {"margin": 0.03, "all methods but CCSD(T) on a cluster and RPBE": {"on_each_member's_sign": {"agree": 5, "disagree": 0}, "on_each_pair's_order": {"agree": 5, "disagree": 0, "too_close_to_tell": 5}}, "all methods": {"on_each_member's_sign": {"agree": 0, "disagree": 5}, "on_each_pair's_order": {"agree": 5, "disagree": 0, "too_close_to_tell": 5}}, "HSE06-D3(BJ) against r²SCAN+rVV10": {"on_each_member's_sign": {"agree": 5, "disagree": 0}, "on_each_pair's_order": {"agree": 5, "disagree": 0, "too_close_to_tell": 5}, "mean_difference": -0.192, "mean_absolute_difference_as_percent_of_the_mean_size": 55.8, "mean_absolute_difference_in_changes_between_members_as_percent_of_their_mean_size": 9.5}, "rev-vdW-DF2 against r²SCAN+rVV10": {"on_each_member's_sign": {"agree": 5, "disagree": 0}, "on_each_pair's_order": {"agree": 5, "disagree": 0, "too_close_to_tell": 5}, "mean_difference": 0.004, "mean_absolute_difference_as_percent_of_the_mean_size": 1.2, "mean_absolute_difference_in_changes_between_members_as_percent_of_their_mean_size": 14.3}, "ωB97M-V against r²SCAN+rVV10": {"on_each_member's_sign": {"agree": 5, "disagree": 0}, "on_each_pair's_order": {"agree": 5, "disagree": 0, "too_close_to_tell": 5}, "mean_difference": -0.142, "mean_absolute_difference_as_percent_of_the_mean_size": 41.3, "mean_absolute_difference_in_changes_between_members_as_percent_of_their_mean_size": 23.8}, "CCSD(T) on a cluster against r²SCAN+rVV10": {"on_each_member's_sign": {"agree": 5, "disagree": 0}, "on_each_pair's_order": {"agree": 5, "disagree": 0, "too_close_to_tell": 5}, "mean_difference": -0.13, "mean_absolute_difference_as_percent_of_the_mean_size": 37.8, "mean_absolute_difference_in_changes_between_members_as_percent_of_their_mean_size": 28.6}, "RPBE against r²SCAN+rVV10": {"on_each_member's_sign": {"agree": 0, "disagree": 5}, "on_each_pair's_order": {"agree": 5, "disagree": 0, "too_close_to_tell": 5}, "mean_difference": 0.726, "mean_absolute_difference_as_percent_of_the_mean_size": 211.0, "mean_absolute_difference_in_changes_between_members_as_percent_of_their_mean_size": 14.3}}}, {"quantity": "the reaction energy, in eV", "methods_and_checks": ["Plane-wave PAW DFT on slabs in the DFT code, with no zero-point terms. A learned potential proposed the structures, r²SCAN+rVV10 converged them, and any other method is a single point on those. This sort of step hasn't been checked against measurements. Where 17 of our saddles' energies from the gas were set against experiments, mostly for small molecules on silicon and metals, r²SCAN+rVV10 was off by 0.38 eV on average (70% of their mean size), and too low in 16. On the same structures the error was 0.30 eV (55%) in rev-vdW-DF2, 0.28 eV (51%) in RPBE. RPBE has no dispersion term, so can put a state that dispersion binds, as it does a large adsorbed molecule, far too high. The methods' agreement is therefore also counted without it. A value “on a cluster” is a hybrid's on the slab, corrected to the named method on a cluster that is cut from it, and so isn't independent of that hybrid's."], "members": [{"member": "strained by −3.0% in its plane", "note": "Its own record lists a doubt.", "r²SCAN+rVV10": -0.14, "CCSD(T) on a cluster": -0.18, "HSE06-D3(BJ)": -0.27, "rev-vdW-DF2": -0.16, "RPBE": 0.07, "ωB97M-V": -0.16}, {"member": "strained by −1.5% in its plane", "r²SCAN+rVV10": -0.14, "CCSD(T) on a cluster": -0.17, "HSE06-D3(BJ)": -0.26, "rev-vdW-DF2": -0.16, "RPBE": 0.05, "ωB97M-V": -0.16}, {"member": "none", "note": "Its own record lists a doubt.", "r²SCAN+rVV10": -0.15, "CCSD(T) on a cluster": -0.18, "HSE06-D3(BJ)": -0.26, "rev-vdW-DF2": -0.17, "RPBE": 0.03, "ωB97M-V": -0.16}, {"member": "strained by +1.5% in its plane", "r²SCAN+rVV10": -0.15, "CCSD(T) on a cluster": -0.18, "HSE06-D3(BJ)": -0.26, "rev-vdW-DF2": -0.17, "RPBE": 0.03, "ωB97M-V": -0.16}, {"member": "strained by +3.0% in its plane", "r²SCAN+rVV10": -0.15, "CCSD(T) on a cluster": -0.17, "HSE06-D3(BJ)": -0.25, "rev-vdW-DF2": -0.17, "RPBE": 0.02, "ωB97M-V": -0.16}], "agreement": {"margin": 0.03, "all methods but CCSD(T) on a cluster and RPBE": {"on_each_member's_sign": {"agree": 5, "disagree": 0}, "on_each_pair's_order": {"agree": 0, "disagree": 0, "too_close_to_tell": 10}}, "all methods": {"on_each_member's_sign": {"agree": 0, "disagree": 2, "too_close_to_tell": 3}, "on_each_pair's_order": {"agree": 0, "disagree": 0, "too_close_to_tell": 10}}, "HSE06-D3(BJ) against r²SCAN+rVV10": {"on_each_member's_sign": {"agree": 5, "disagree": 0}, "on_each_pair's_order": {"agree": 0, "disagree": 0, "too_close_to_tell": 10}, "mean_difference": -0.114, "mean_absolute_difference_as_percent_of_the_mean_size": 78.1, "mean_absolute_difference_in_changes_between_members_as_percent_of_their_mean_size": null}, "rev-vdW-DF2 against r²SCAN+rVV10": {"on_each_member's_sign": {"agree": 5, "disagree": 0}, "on_each_pair's_order": {"agree": 0, "disagree": 0, "too_close_to_tell": 10}, "mean_difference": -0.02, "mean_absolute_difference_as_percent_of_the_mean_size": 13.7, "mean_absolute_difference_in_changes_between_members_as_percent_of_their_mean_size": null}, "ωB97M-V against r²SCAN+rVV10": {"on_each_member's_sign": {"agree": 5, "disagree": 0}, "on_each_pair's_order": {"agree": 0, "disagree": 0, "too_close_to_tell": 10}, "mean_difference": -0.014, "mean_absolute_difference_as_percent_of_the_mean_size": 9.6, "mean_absolute_difference_in_changes_between_members_as_percent_of_their_mean_size": null}, "CCSD(T) on a cluster against r²SCAN+rVV10": {"on_each_member's_sign": {"agree": 5, "disagree": 0}, "on_each_pair's_order": {"agree": 0, "disagree": 0, "too_close_to_tell": 10}, "mean_difference": -0.03, "mean_absolute_difference_as_percent_of_the_mean_size": 20.5, "mean_absolute_difference_in_changes_between_members_as_percent_of_their_mean_size": null}, "RPBE against r²SCAN+rVV10": {"on_each_member's_sign": {"agree": 0, "disagree": 2, "too_close_to_tell": 3}, "on_each_pair's_order": {"agree": 0, "disagree": 0, "too_close_to_tell": 10}, "mean_difference": 0.186, "mean_absolute_difference_as_percent_of_the_mean_size": 127.4, "mean_absolute_difference_in_changes_between_members_as_percent_of_their_mean_size": null}}}]}